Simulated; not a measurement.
{"formula": "Rb2SnBr6", "space_group": "I4/m", "property": "band gap", "method": {"name": "HSE06, without phonons or spin–orbit coupling, but for the values that name the coupling", "program": "dft", "known_error": "In our tests on 31 oxides and halides of Zn, Cd, Ga, In, Ge, Sn or Sb, HSE06's gap was nearly always narrower than the measured one, by 0.55 eV on average."}, "notes": ["The change that spin–orbit coupling makes to the gap is from HSE06 made self-consistent with it.", "Coordinates of k are in the reciprocal axes of the conventional cell."], "values": {"band_gap_eV": 2.29, "gap_type": "direct", "valence_top_at": "Γ", "conduction_bottom_at": "Γ", "least_direct_gap_eV": 2.29, "band_gap_with_spin_orbit_eV": 2.18, "least_direct_gap_with_spin_orbit_eV": 2.18}, "structure": {"cell": {"a": 7.461, "c": 10.667}, "sites": [["Rb", "4d", 0, 0.5, 0.25], ["Sn", "2a", 0, 0, 0], ["Br", "4e", 0, 0, 0.2454], ["Br", "8h", 0.2314, 0.263, 0]], "relaxed_in": "r²SCAN+rVV10", "starting_structure": "a calculated one from the Open Quantum Materials Database"}, "ground_state": {"method": "r²SCAN+rVV10", "program": "dft", "energy_above_hull_meV_per_atom": 0, "band_gap_eV": 1.61, "band_gap_with_spin_orbit_eV": 1.52, "magnetic_order": "none"}, "notes_on_the_results": {"notes": ["The valence bands are as high at the zone-boundary point k = (0, 0, 1), to within 0.01 eV."]}, "run_times": {"this_property": ["HSE06 single point with band energies (9 atoms, 3×3×3 k-mesh, bands at 5 k-points): 15 s on 16 vCPUs (Intel Xeon).", "HSE06 single point (9 atoms, 16 k-points): 6 s on 16 vCPUs (AMD EPYC).", "HSE06+SOC single point (9 atoms, 16 k-points): 22 s on 16 vCPUs (AMD EPYC).", "Together these used 11 vCPU-minutes."]}}